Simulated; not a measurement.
{"formula": "CoNiB2", "space_group": "Amm2", "property": "altermagnetism and spin splitting", "method": {"name": "r²SCAN", "program": "dft", "known_error": "Its classing of a given order agreed with a second analysis for all 137 antiferromagnets in our tests, so it is as sure as the calculated order and structure."}, "notes": ["The remaining notes are on the crystal's structure and ground state.", "r²SCAN puts the magnetic metals Cr, Fe and Co too low in energy beside many of their compounds, so one that has been made can seem unstable, most of all where that element is among its competing phases.", "r²SCAN can give a metal moments that are too large, or that the real one lacks, and can choose the wrong order."], "values": {"is_altermagnet": false, "largest_spin_moment_within_a_sphere_μB": 0.65}, "structure": {"cell": {"a": 2.976, "b": 2.909, "c": 7.207}, "sites": [["Co", "2a", 0, 0, 0], ["Ni", "2b", 0.5, 0, 0.2866], ["B", "2a", 0, 0, 0.7109], ["B", "2b", 0.5, 0, 0.5708]], "relaxed_in": "r²SCAN", "starting_structure": "a calculated one from the Open Quantum Materials Database"}, "ground_state": {"method": "r²SCAN", "program": "dft", "energy_above_hull_meV_per_atom": 18, "magnetic_order": "antiferromagnetic"}, "notes_on_the_results": {"notes": ["In the calculated order, spins are parallel out to 2.91 Å, and opposed in all of the Co–Co pairs at 2.98 Å and in all at 3.89 Å. The real crystal's pattern can be another.", "It isn't an altermagnet, since a translation takes one spin's atoms to the other's, which makes the two spins' bands the same at every k-point. None of the orders that were searched is one."]}}